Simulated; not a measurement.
{"formula": "Li2C2O2N8·4H2O", "space_group": "P-1", "property": "phonon spectrum", "method": {"name": "harmonic phonons by finite displacements in r²SCAN+rVV10", "program": "The DFT code for the forces and phonopy 4.13 for the interpolation, with our own scripts for the force constants and sums", "known_error": "In our tests of r²SCAN on insulators without moments, the highest optical frequency at Γ, without any longitudinal shift, was typically 1.3% from the measured one (91 crystals) and the entropy at 298 K 1.2% (62), with nine in ten within about 6 and 4%, but one soft polar mode was 30% too low."}, "notes": ["The force constants are from frozen waves at 8 distinct wavevectors, on a superlattice that is at least 10 Å across.", "The LO–TO splitting is from Born charges and ε∞ found by perturbation theory with r²SCAN.", "The optical frequencies at Γ are without the shift of the longitudinal modes.", "The sums over the modes are given whether or not the crystal survives to each temperature, and leave out anharmonicity and thermal expansion.", "An instability between the calculated wavevectors could be missed, as could a weak one to a uniform strain.", "The Debye temperature is that of a Debye spectrum with the same mean frequency, and can lie far from the usual one, which rests on the sound waves.", "Wavevectors q are in the reciprocal axes of the conventional cell.", "The remaining notes are on the crystal's structure and ground state.", "The gap in r²SCAN+rVV10 is typically 20 to 30% too narrow, by our tests."], "caution": "Some of these results are doubtful; see the notes after them.", "structure": {"cell": {"a": 5.161, "b": 6.332, "c": 8.255, "alpha": 106.91, "beta": 99.26, "gamma": 112.18}, "sites": [["Li", "2i", 0.1594, 0.3595, 0.4065], ["C", "2i", 0.0713, 0.924, 0.0037], ["O", "2i", 0.1892, 0.7273, 0.4972], ["O", "2i", 0.2227, 0.0335, 0.3181], ["O", "2i", 0.4361, 0.4491, 0.6596], ["N", "2i", 0.1057, 0.7719, 0.8684], ["N", "2i", 0.2036, 0.9164, 0.1554], ["N", "2i", 0.261, 0.6769, 0.9403], ["N", "2i", 0.3237, 0.762, 0.1136], ["H", "2i", 0.1728, 0.8263, 0.4278], ["H", "2i", 0.377, 0.527, 0.7583], ["H", "2i", 0.3956, 0.8159, 0.571], ["H", "2i", 0.4996, 0.6557, 0.297]], "relaxed_in": "r²SCAN+rVV10", "starting_structure": "a calculated one from the Materials Cloud three-dimensional crystals database, as copied in the data set Massive Atomic Diversity"}, "values": {"has_imaginary_modes": null, "highest_frequency_cm-1": 3653, "optical_frequencies_at_gamma_cm-1": [81, 106, 118, 135, 150, 156, 167, 171, 184, 188, 209, 211, 215, 229, 245, 254, 269, 275, 276, 309, 310, 333, 338, 353, 376, 389, 395, 417, 433, 520, 522, 537, 573, 587, 597, 638, 663, 679, 708, 722, 749, 756, 769, 773, 776, 792, 827, 835, 846, 1021, 1036, 1088, 1138, 1170, 1178, 1195, 1272, 1278, 1332, 1390, 1458, 1502, 1644, 1646, 1694, 1695, 1714, 3403, 3406, 3430, 3438, 3452, 3456, 3628, 3629], "highest_longitudinal_frequency_at_gamma_cm-1": 3653, "frequencies_at_zone_boundary_cm-1": {"q = (0, 0, 1/2)": [28, 67, 79, 83, 109, 121, 126, 154, 157, 166, 174, 178, 183, 209, 210, 223, 227, 241, 257, 261, 271, 291, 292, 304, 339, 351, 359, 375, 394, 394, 419, 432, 519, 532, 544, 578, 589, 600, 633, 679, 682, 706, 722, 749, 754, 771, 774, 776, 803, 820, 831, 868, 1022, 1037, 1088, 1139, 1170, 1178, 1196, 1279, 1280, 1332, 1392, 1475, 1502, 1644, 1647, 1693, 1704, 1712, 3403, 3406, 3438, 3438, 3459, 3497, 3629, 3631], "q = (0, 1/2, 1/2)": [44, 59, 83, 95, 104, 127, 140, 148, 149, 157, 171, 187, 191, 203, 211, 228, 231, 238, 248, 271, 272, 285, 303, 315, 338, 343, 352, 366, 386, 395, 419, 439, 505, 524, 573, 581, 591, 631, 631, 634, 682, 704, 722, 748, 750, 768, 776, 782, 803, 810, 826, 862, 1022, 1038, 1088, 1140, 1168, 1180, 1197, 1273, 1279, 1327, 1392, 1467, 1495, 1644, 1657, 1677, 1700, 1721, 3403, 3419, 3425, 3443, 3452, 3470, 3626, 3645], "q = (1/2, 1/2, 0)": [57, 78, 87, 90, 103, 113, 133, 147, 170, 170, 175, 181, 191, 193, 196, 214, 232, 236, 241, 253, 266, 285, 317, 326, 330, 344, 358, 366, 394, 405, 425, 438, 513, 519, 546, 583, 596, 612, 633, 662, 686, 701, 728, 745, 745, 765, 780, 789, 805, 805, 819, 870, 1027, 1035, 1091, 1138, 1168, 1183, 1195, 1278, 1280, 1326, 1391, 1464, 1495, 1644, 1648, 1677, 1699, 1723, 3403, 3407, 3436, 3442, 3448, 3473, 3632, 3632], "q = (1/2, 1/2, 1/2)": [58, 58, 89, 94, 99, 116, 120, 156, 165, 170, 178, 178, 182, 183, 201, 231, 233, 247, 253, 254, 266, 285, 301, 314, 326, 344, 360, 363, 402, 414, 426, 437, 522, 524, 538, 574, 596, 609, 638, 660, 684, 701, 729, 745, 750, 759, 779, 789, 789, 811, 824, 870, 1025, 1034, 1090, 1138, 1167, 1183, 1195, 1276, 1280, 1330, 1389, 1461, 1498, 1645, 1647, 1682, 1694, 1725, 3403, 3407, 3437, 3449, 3453, 3458, 3628, 3633], "q = (1/2, 0, 1/2)": [63, 91, 96, 103, 103, 124, 130, 146, 151, 158, 171, 182, 193, 196, 199, 205, 233, 248, 253, 257, 267, 286, 299, 322, 331, 334, 352, 357, 407, 418, 423, 436, 526, 529, 556, 578, 579, 622, 636, 640, 681, 705, 727, 748, 754, 763, 776, 788, 789, 821, 826, 867, 1025, 1034, 1090, 1137, 1169, 1180, 1195, 1276, 1278, 1329, 1389, 1458, 1497, 1644, 1650, 1692, 1697, 1707, 3403, 3420, 3434, 3438, 3453, 3467, 3627, 3632], "q = (1/2, 0, 0)": [68, 74, 76, 101, 116, 123, 129, 144, 152, 158, 172, 180, 182, 198, 202, 220, 228, 235, 256, 258, 264, 297, 303, 320, 336, 343, 347, 367, 401, 403, 429, 438, 508, 545, 558, 578, 582, 633, 633, 644, 681, 705, 725, 741, 747, 771, 781, 796, 799, 805, 820, 868, 1025, 1036, 1090, 1137, 1169, 1180, 1195, 1276, 1277, 1327, 1390, 1462, 1496, 1644, 1649, 1694, 1695, 1707, 3403, 3419, 3432, 3440, 3446, 3475, 3628, 3633], "q = (0, 1/2, 0)": [69, 70, 86, 95, 103, 109, 130, 144, 157, 171, 174, 181, 193, 195, 200, 225, 230, 235, 265, 267, 269, 300, 306, 309, 322, 348, 352, 375, 395, 400, 417, 427, 516, 528, 546, 578, 596, 631, 637, 639, 681, 706, 720, 751, 755, 773, 775, 783, 791, 821, 829, 859, 1022, 1036, 1087, 1139, 1168, 1180, 1196, 1275, 1277, 1330, 1390, 1460, 1499, 1644, 1657, 1674, 1701, 1719, 3403, 3420, 3434, 3441, 3452, 3459, 3630, 3635]}, "dispersion_cm-1": {"(ζ, 0, 0)": {"ζ = 0": [0, 0, 0, 81, 106, 118, 135, 150, 156, 168, 172, 184, 192, 209, 215, 223, 229, 245, 254, 269, 275, 285, 309, 310, 333, 353, 358, 388, 392, 395, 417, 433, 520, 522, 537, 573, 587, 602, 638, 679, 682, 708, 723, 749, 756, 773, 774, 792, 793, 827, 835, 849, 1023, 1036, 1088, 1138, 1170, 1178, 1196, 1272, 1278, 1332, 1391, 1460, 1502, 1644, 1649, 1695, 1695, 1714, 3403, 3413, 3430, 3438, 3456, 3478, 3628, 3634], "ζ = 1/4*": [25, 46, 72, 86, 102, 123, 139, 143, 157, 163, 169, 178, 185, 205, 213, 222, 228, 240, 258, 262, 273, 284, 306, 319, 336, 342, 360, 372, 384, 413, 423, 434, 511, 536, 547, 578, 580, 618, 635, 664, 681, 706, 724, 747, 750, 769, 782, 789, 796, 820, 824, 861, 1024, 1036, 1089, 1138, 1170, 1179, 1196, 1273, 1278, 1330, 1390, 1461, 1499, 1644, 1649, 1694, 1696, 1710, 3403, 3415, 3431, 3439, 3452, 3477, 3628, 3634], "ζ = 1/2": [68, 74, 76, 101, 116, 123, 129, 144, 152, 158, 172, 180, 182, 198, 202, 220, 228, 235, 256, 258, 264, 297, 303, 320, 336, 343, 347, 367, 401, 403, 429, 438, 508, 545, 558, 578, 582, 633, 633, 644, 681, 705, 725, 741, 747, 771, 781, 796, 799, 805, 820, 868, 1025, 1036, 1090, 1137, 1169, 1180, 1195, 1276, 1277, 1327, 1390, 1462, 1496, 1644, 1649, 1694, 1695, 1707, 3403, 3419, 3432, 3440, 3446, 3475, 3628, 3633]}, "(0, ζ, 0)": {"ζ = 0": [0, 0, 0, 81, 106, 118, 135, 150, 156, 167, 171, 184, 188, 209, 215, 218, 229, 254, 257, 269, 275, 276, 310, 321, 333, 351, 353, 378, 392, 395, 417, 433, 520, 522, 552, 573, 587, 597, 638, 671, 679, 708, 723, 749, 756, 773, 775, 784, 792, 827, 835, 852, 1022, 1036, 1088, 1138, 1169, 1178, 1196, 1275, 1278, 1332, 1390, 1460, 1502, 1644, 1652, 1694, 1695, 1714, 3403, 3418, 3430, 3446, 3455, 3456, 3628, 3636], "ζ = 1/4*": [41, 50, 65, 85, 104, 119, 123, 143, 160, 171, 180, 185, 190, 201, 205, 223, 228, 242, 262, 270, 271, 284, 309, 318, 327, 350, 352, 376, 392, 399, 418, 430, 517, 525, 548, 576, 595, 604, 638, 661, 680, 707, 722, 750, 756, 772, 778, 780, 793, 824, 831, 856, 1022, 1037, 1087, 1139, 1168, 1179, 1196, 1275, 1277, 1331, 1390, 1460, 1500, 1644, 1654, 1682, 1701, 1717, 3403, 3419, 3431, 3445, 3454, 3458, 3628, 3636], "ζ = 1/2": [69, 70, 86, 95, 103, 109, 130, 144, 157, 171, 174, 181, 193, 195, 200, 225, 230, 235, 265, 267, 269, 300, 306, 309, 322, 348, 352, 375, 395, 400, 417, 427, 516, 528, 546, 578, 596, 631, 637, 639, 681, 706, 720, 751, 755, 773, 775, 783, 791, 821, 829, 859, 1022, 1036, 1087, 1139, 1168, 1180, 1196, 1275, 1277, 1330, 1390, 1460, 1499, 1644, 1657, 1674, 1701, 1719, 3403, 3420, 3434, 3441, 3452, 3459, 3630, 3635]}, "(0, 0, ζ)": {"ζ = 0": [0, 0, 0, 81, 106, 118, 135, 150, 156, 169, 171, 184, 188, 211, 215, 216, 229, 246, 254, 269, 275, 277, 310, 315, 333, 343, 353, 382, 395, 400, 417, 433, 522, 525, 548, 573, 587, 598, 638, 679, 683, 708, 722, 749, 756, 773, 773, 777, 792, 827, 835, 865, 1022, 1036, 1088, 1138, 1170, 1178, 1196, 1278, 1281, 1332, 1393, 1475, 1502, 1644, 1647, 1695, 1701, 1714, 3403, 3407, 3430, 3448, 3456, 3497, 3628, 3632], "ζ = 1/4*": [16, 44, 67, 84, 96, 118, 136, 150, 155, 168, 172, 182, 192, 205, 209, 223, 229, 241, 256, 267, 273, 280, 304, 306, 338, 350, 352, 379, 394, 398, 418, 432, 520, 529, 546, 575, 588, 599, 636, 679, 683, 707, 722, 749, 755, 772, 774, 777, 797, 825, 832, 866, 1022, 1037, 1088, 1139, 1170, 1178, 1196, 1278, 1281, 1332, 1392, 1475, 1502, 1644, 1647, 1694, 1703, 1713, 3403, 3407, 3433, 3444, 3458, 3497, 3628, 3631], "ζ = 1/2": [28, 67, 79, 83, 109, 121, 126, 154, 157, 166, 174, 178, 183, 209, 210, 223, 227, 241, 257, 261, 271, 291, 292, 304, 339, 351, 359, 375, 394, 394, 419, 432, 519, 532, 544, 578, 589, 600, 633, 679, 682, 706, 722, 749, 754, 771, 774, 776, 803, 820, 831, 868, 1022, 1037, 1088, 1139, 1170, 1178, 1196, 1279, 1280, 1332, 1392, 1475, 1502, 1644, 1647, 1693, 1704, 1712, 3403, 3406, 3438, 3438, 3459, 3497, 3629, 3631]}}, "density_of_states": {"bin_width_cm-1": 200, "percent_of_modes": [18, 20, 10, 15, 4, 9, 5, 3, 6, 0, 0, 0, 0, 0, 0, 0, 0, 8, 3]}, "mean_frequency_cm-1": 945, "mean_frequency_by_element_cm-1": {"Li": 330, "C": 949, "O": 410, "N": 749, "H": 1697}, "debye_temperature_of_the_mean_frequency_K": 1814, "widest_gap_cm-1": 1677, "branch_groups": [{"branches": 32, "range_cm-1": [0, 446], "kinetic_energy_percent": {"O": 46, "N": 27, "Li": 18}}, {"branches": 9, "range_cm-1": [505, 690], "kinetic_energy_percent": {"H": 62, "N": 20}}, {"branches": 1, "range_cm-1": [701, 708], "kinetic_energy_percent": {"N": 83, "C": 11}}, {"branches": 1, "range_cm-1": [720, 729], "kinetic_energy_percent": {"N": 75, "C": 20}}, {"branches": 8, "range_cm-1": [741, 835], "kinetic_energy_percent": {"H": 58, "N": 18, "O": 15}}, {"branches": 1, "range_cm-1": [846, 874], "kinetic_energy_percent": {"H": 82, "O": 11}}, {"branches": 1, "range_cm-1": [1021, 1027], "kinetic_energy_percent": {"N": 82, "C": 16}}, {"branches": 1, "range_cm-1": [1034, 1038], "kinetic_energy_percent": {"N": 90}}, {"branches": 1, "range_cm-1": [1087, 1091], "kinetic_energy_percent": {"N": 83, "C": 16}}, {"branches": 1, "range_cm-1": [1137, 1140], "kinetic_energy_percent": {"N": 98}}, {"branches": 1, "range_cm-1": [1167, 1171], "kinetic_energy_percent": {"N": 97}}, {"branches": 1, "range_cm-1": [1178, 1183], "kinetic_energy_percent": {"N": 99}}, {"branches": 1, "range_cm-1": [1195, 1198], "kinetic_energy_percent": {"N": 72, "C": 26}}, {"branches": 2, "range_cm-1": [1272, 1282], "kinetic_energy_percent": {"N": 86}}, {"branches": 1, "range_cm-1": [1326, 1332], "kinetic_energy_percent": {"N": 58, "C": 32, "O": 11}}, {"branches": 1, "range_cm-1": [1389, 1393], "kinetic_energy_percent": {"N": 51, "C": 46}}, {"branches": 1, "range_cm-1": [1458, 1475], "kinetic_energy_percent": {"N": 73, "C": 18}}, {"branches": 1, "range_cm-1": [1495, 1502], "kinetic_energy_percent": {"N": 55, "C": 38}}, {"branches": 2, "range_cm-1": [1644, 1659], "kinetic_energy_percent": {"H": 47, "C": 45}}, {"branches": 3, "range_cm-1": [1674, 1725], "kinetic_energy_percent": {"H": 93}}, {"branches": 6, "range_cm-1": [3402, 3499], "kinetic_energy_percent": {"H": 94}}, {"branches": 2, "range_cm-1": [3626, 3653], "kinetic_energy_percent": {"H": 94}}], "zero_point_energy_meV_per_atom": 175.8, "vibrational_free_energy_meV_per_atom": {"50 K": 176, "100 K": 175, "200 K": 169, "298 K": 159, "600 K": 103, "1000 K": -12}, "vibrational_entropy_J_per_K_mol_atoms": {"50 K": 0.9, "100 K": 3.1, "200 K": 7.9, "298 K": 12.2, "600 K": 22.7, "1000 K": 32.5}, "isochoric_heat_capacity_J_per_K_mol_atoms": {"50 K": 1.8, "100 K": 4.8, "200 K": 9.2, "298 K": 12.2, "600 K": 17.6, "1000 K": 20.6}, "isochoric_specific_heat_at_298_K_J_per_g_K": 1.25, "mean_on_site_force_constant_N_per_m": {"Li": 50, "C": 835, "O": 476, "N": 643, "H": 267}, "rms_displacement_along_one_axis_at_298_K_Å": null, "rms_displacement_along_one_axis_at_0_K_Å": null, "rms_displacement_by_axis_at_298_K_Å": null}, "ground_state": {"method": "r²SCAN+rVV10", "program": "dft", "energy_above_hull_meV_per_atom": 313, "magnetic_order": "none"}, "notes_on_the_results": {"notes": ["No mode is imaginary at the wavevectors that were calculated. Between them the interpolation dips to 16i cm⁻¹ in a few modes, which is probably its own error. Calculated directly at q = (1/8, 1/8, −1/8), where it gave 15i, the lowest mode is 20 cm⁻¹.", "The zone's boundary is listed only where a wave doubles the cell. The softest mode there has 69% of its kinetic energy on O, 16% on N and 10% on Li.", "The displacements are unsettled and may be far off, and the sums at 50 to 200 K are less sure than the rest, since they rest on the longest waves, which the interpolation makes too soft.", "A mode at Γ or on the zone's boundary is too soft, beside the calculation's noise, to be sure of its frequency or that it's real.", "The dispersion's lines are in the reciprocal axes of the conventional cell, and run from Γ up to the wave that doubles the primitive cell. A point with * is interpolated, which is least sure for the lowest branches, and can make a real mode imaginary. At ζ = 0 the longitudinal modes have their shift for that direction. Here the interpolation may well make the lowest modes too soft."]}, "run_times": {"this_property": ["r²SCAN+rVV10 single point, 393 runs: from 4 s (26 atoms, 64 k-points) to 2.2 min (208 atoms, 9 k-points) on 16 vCPUs, summing to 2.1 h.", "r²SCAN DFPT permittivity and Born charges with their ground state (26 atoms, 60 k-points, further k-points of its own for the field's response): 21 s on 16 vCPUs (Intel Xeon).", "phonopy, phonon spectrum and thermal properties from given force constants (26 atoms): 17 s on 4 vCPUs (AMD EPYC).", "phonopy, phonon density of states from given force constants (26 atoms): 7 s on 4 vCPUs (AMD EPYC).", "phonopy, phonon dispersion from given force constants (26 atoms): 2 s on 4 vCPUs (AMD EPYC).", "Together these used 33 vCPU-hours."]}}